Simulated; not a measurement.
{"formula": "V3Si", "space_group": "Pm-3n", "property": "the elastic constants, and the bulk, shear and Young's moduli", "method": {"name": "small strains, starting from the crystal as relaxed in r²SCAN+D4", "program": "our DFT code", "run_in": "r²SCAN+D4", "as_run": ["Our DFT code strained the relaxed crystal, in r²SCAN+D4."], "in_general": "The cell is strained slightly along each independent direction, its atoms are relaxed, and the elastic constants are read from the stresses, in the ground state's own method and magnetic order. The moduli are Hill's means for a dense polycrystal at 0 K. They say how a perfect crystal gives at first, and nothing of when it yields or breaks. Our DFT code, VASP or ABINIT gives the forces and stresses, and our own scripts fit the constants to them. Outside our DFT code they also relax the atoms, and they correct VASP's stress for its cutoff."}, "notes": ["Our DFT code strained the relaxed crystal, in r²SCAN+D4."], "structure": {"cell": {"a": 4.666}, "sites": [["V", "6c", 0.25, 0, 0.5], ["Si", "2a", 0, 0, 0]], "relaxed_in": "r²SCAN+D4", "starting_structure": "a measured one from the Crystallography Open Database"}, "values": {"bulk_modulus_in_GPa": 210, "shear_modulus_in_GPa": 88, "Young's_modulus_in_GPa": 232}, "notes_on_the_results": {"notes": ["Elastic constants in GPa (atoms relaxed under strains of about 2%): C₁₁ = 343, C₁₂ = 143, C₄₄ = 81.4.", "A polycrystal, by Hill's mean: bulk modulus 210 GPa, shear modulus 88.3 GPa, Young's modulus 232 GPa, Poisson's ratio 0.32.", "A scan of these strained cells with the program dftd4 found no sharp step in D4."]}, "run_times": {"this_calculation": ["Our DFT code, r²SCAN+D4 relaxation in a fixed cell for the elastic constants, 3 runs (8 atoms, 15×15×15 k-mesh, spin-polarised): from 18 s (1 step) to 4.6 min (4 steps) on 16 vCPUs, summing to 8.5 min.", "dftd4, D4 dispersion coefficients under strain (8 atoms): 1 s on 4 vCPUs (AMD EPYC).", "Together these used 2.3 vCPU-hours."]}}